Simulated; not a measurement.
{"material": "amorphous SiO₂/largely crystalline HfO₂ with an oxide layer of 50% Li and 50% Lu", "family": "dipole layers between amorphous silica and largely crystalline hafnia", "design": {"dopant": "Li", "codopant": "Lu", "share": 50}, "added_cations_1e14_per_cm2": {"Li": 3.63, "Lu": 3.63}, "method": "Learned potentials made this structure. NEP89 quenched the two films, and PET-MAD relaxed them, and then, with every mass set to 25 u, melted the middle of the stack at 5000 K, held it at 3200 K for 4.5 ps, cooled it to 1400 K in 9 ps and then to 100 K, and relaxed it. r²SCAN at 500 eV (PAW, Γ point, dipole correction) then relaxed it for up to 12 steps, towards 0.12 eV/Å. Atoms tagged 0 stayed where the potentials put them, and those tagged 2 moved as one body. The undoped stacks' and crystalline oxides' values were calculated beforehand in the DFT code, with the same PAW files. A threshold shift is the vacuum step of a blank, which is the same stack with a layer of HfO₂, less this stack's.", "check_against_measurements": "This method missed its check: for six elements, differences between mean shifts were 0.32 V off, where 0.25 was allowed and predicting no change gives 0.44. That supports a large change's direction, and not its size. The other quantities are unchecked. No measured shift was compared for Li. No measured shift was compared for Lu.", "limits": "There is no silicon channel, gate metal or fixed charge, and the layer was put at the interface by hand. The potentials have no explicit long-range electrostatics. PET-MAD's energies favour large dipoles more than r²SCAN's do, so it probably exaggerates differences between layers. The slab's free faces can set its gap. The melt's height is fixed by an assumed volume for each oxide, which the added thickness mostly repeats.", "note": "This is one small glass. Its step scatters from glass to glass by 0.6 to 1.2 V, depending on the layer, so only the mean of many is a prediction. A state's shares are as the DFT code divides it among the atoms, and another division would give other shares.", "zero_of_the_shifts": "The blank only adds HfO₂ to HfO₂, which should shift nothing, yet its vacuum step lies 0.26 ± 0.05 V from that of the stack with no layer, for an unknown cause. So the zero of these shifts is unsure by about that much, and those from the blank were mostly more negative than the measured ones.", "threshold_shift_of_all_cells_V": {"mean": -0.632, "standard_error": 0.084, "cells": 128, "mean_from_the_stack_with_no_layer": -0.367}, "r2SCAN": {"vacuum_step_hafnia_less_silica_eV": -0.722, "slab_gap_eV": 4.217, "highest_filled_state_shares": {"O": 0.89, "Si": 0.0, "Hf": 0.02, "Lu": 0.09, "Li": 0.01}, "lowest_empty_state_shares": {"O": 0.41, "Si": 0.0, "Hf": 0.56, "Lu": 0.02, "Li": 0.02}, "threshold_shift_V": -1.205, "largest_force_left_eV_per_angstrom": 0.115, "dopants": {"Li": {"effective_coordination_number": 3.48, "oxygen_bond_angstrom": 1.976, "share_of_its_oxygens_on_Si": 0.13, "share_of_its_oxygens_on_Hf": 0.87}, "Lu": {"effective_coordination_number": 4.54, "oxygen_bond_angstrom": 2.146, "share_of_its_oxygens_on_Si": 0.47, "share_of_its_oxygens_on_Hf": 0.53}}, "Si_O_Si_bridges": 44, "oxygens_on_one_Si": 8, "O_O_bonds": 0}, "structure_from_the_learned_potentials": {"cell_angstrom": [10.5, 10.5, 28.0], "elements": "O O O O Si O O Si Si Si O O Si O O O O Si Si O O O O O Si Si O Si O O O O O Si Si Si O Si Si Si Si O O O O O O Si O O O O O O O O O O Si Si Si O O Si O O Si O O O Si O O O O O Hf O O Hf O O O O Hf O O O O O O O Hf O Hf O Hf O O Hf O O Hf Hf Hf Hf O Hf Hf O O Hf O O Hf O O O O O O Hf Hf O Hf O O O O O Hf Hf Hf O O Hf O Hf O O Hf O O O Lu Lu O O O O Lu Lu O Li O Li Li O O Li", "tags": "1011010000011000100100010110010101111111100011011001010111101110100100012111122221221221111122111222111211122112121221212111211212122222122112221111111111111111", "positions_angstrom": [[2.652, 6.611, 10.09], [8.428, 9.501, 7.254], [1.293, 2.652, 9.358], [9.445, 7.423, 11.606], [6.46, 1.243, 5.778], [8.323, 9.632, 12.079], [7.334, 5.438, 5.495], [0.918, 10.482, 6.292], [5.293, 10.36, 8.023], [8.407, 6.592, 5.953], [3.147, 2.494, 5.861], [8.807, 4.98, 12.32], [8.111, 8.272, 11.192], [2.041, 4.934, 5.831], [6.105, 4.55, 7.744], [6.341, 0.931, 7.37], [4.93, 10.41, 9.598], [0.314, 2.493, 8.105], [7.405, 8.448, 7.95], [1.433, 0.124, 9.886], [0.814, 1.424, 7.014], [8.409, 8.034, 5.123], [5.873, 8.886, 7.561], [4.812, 5.275, 9.906], [0.693, 5.272, 6.699], [4.685, 10.492, 11.205], [5.388, 1.349, 11.735], [3.574, 0.929, 5.906], [9.287, 2.164, 8.498], [5.31, 2.766, 9.541], [3.861, 0.274, 7.382], [3.224, 0.001, 11.91], [2.281, 0.068, 5.394], [0.511, 9.543, 9.061], [3.713, 5.774, 10.99], [10.037, 5.942, 11.95], [6.851, 4.451, 14.178], [1.155, 6.56, 9.519], [8.915, 1.126, 9.678], [7.782, 3.874, 12.958], [2.308, 0.948, 12.86], [7.872, 6.982, 7.445], [10.147, 10.115, 5.343], [5.003, 0.852, 5.108], [5.378, 9.192, 11.759], [0.584, 8.075, 9.648], [0.218, 3.897, 7.364], [6.257, 2.317, 10.78], [1.677, 2.096, 11.85], [9.927, 5.966, 5.928], [1.153, 6.205, 7.926], [7.03, 7.392, 12.093], [7.592, 0.254, 5.117], [4.399, 6.774, 12.063], [3.555, 4.084, 7.872], [7.422, 1.335, 10.155], [3.089, 4.61, 11.857], [6.819, 3.527, 11.647], [1.032, 1.572, 10.507], [6.264, 4.364, 6.113], [5.499, 7.803, 12.55], [9.517, 10.165, 9.326], [0.289, 5.588, 10.518], [4.898, 4.13, 8.785], [9.929, 1.534, 10.918], [6.743, 2.852, 5.663], [3.355, 4.049, 6.246], [0.564, 5.875, 13.246], [0.94, 9.397, 7.496], [4.732, 4.597, 5.557], [8.635, 9.6, 5.645], [7.616, 8.386, 9.618], [4.629, 9.49, 21.077], [7.118, 6.006, 16.855], [9.956, 6.177, 17.132], [6.831, 7.971, 18.72], [0.422, 6.459, 15.298], [7.398, 0.744, 22.836], [2.1, 9.488, 20.871], [0.858, 2.49, 22.459], [7.398, 7.746, 22.848], [4.343, 9.314, 17.297], [7.397, 4.239, 22.843], [4.954, 4.244, 22.885], [2.69, 0.242, 17.604], [4.954, 7.738, 22.888], [4.633, 2.492, 21.072], [4.247, 5.97, 16.841], [6.308, 0.667, 18.297], [1.982, 6.105, 18.101], [9.191, 4.273, 19.265], [9.16, 7.41, 15.102], [6.103, 2.491, 22.465], [9.876, 9.49, 21.08], [2.827, 4.43, 17.156], [3.811, 3.99, 19.161], [5.071, 2.395, 18.717], [4.956, 0.743, 22.888], [7.349, 5.999, 20.888], [6.101, 9.49, 22.469], [3.426, 2.295, 17.353], [0.974, 1.04, 18.389], [7.722, 0.428, 16.491], [0.852, 5.991, 22.461], [9.866, 2.459, 18.506], [10.394, 9.642, 18.887], [9.137, 0.73, 19.354], [3.515, 7.74, 21.356], [6.097, 5.991, 22.469], [1.011, 3.799, 18.247], [8.837, 2.079, 16.946], [8.762, 7.742, 21.37], [1.666, 9.031, 18.019], [7.347, 9.492, 20.884], [8.272, 7.583, 17.267], [4.632, 5.992, 21.069], [10.21, 4.244, 22.89], [9.252, 9.52, 17.344], [2.151, 7.744, 22.835], [6.096, 0.72, 15.401], [9.878, 5.994, 21.076], [0.146, 5.705, 18.909], [5.527, 9.369, 18.99], [3.098, 2.022, 13.756], [3.518, 4.242, 21.353], [5.615, 8.052, 14.122], [3.886, 0.723, 19.269], [2.104, 2.493, 20.871], [4.032, 7.823, 19.286], [2.151, 4.237, 22.828], [3.133, 7.602, 17.421], [3.52, 0.741, 21.354], [8.766, 4.243, 21.368], [10.211, 0.742, 22.888], [9.88, 2.494, 21.076], [0.856, 9.488, 22.46], [2.878, 0.275, 15.693], [8.768, 0.742, 21.365], [2.151, 0.738, 22.824], [5.847, 3.31, 17.115], [5.887, 4.889, 15.897], [2.102, 5.997, 20.875], [10.209, 7.739, 22.892], [7.353, 2.496, 20.882], [4.391, 1.843, 15.405], [7.773, 8.61, 14.184], [7.094, 8.889, 16.224], [1.493, 4.722, 15.597], [1.056, 0.152, 13.462], [3.98, 4.019, 15.235], [2.422, 4.077, 13.694], [9.468, 0.739, 13.079], [8.694, 10.434, 14.778], [1.678, 9.536, 14.918], [9.628, 7.666, 19.21], [5.335, 9.33, 15.6], [2.142, 2.588, 19.086], [8.618, 2.577, 13.36], [1.879, 7.708, 15.655], [5.957, 6.368, 19.357]]}, "structure_after_r2SCAN": {"cell_angstrom": [10.5, 10.5, 28.0], "elements": "O O O O Si O O Si Si Si O O Si O O O O Si Si O O O O O Si Si O Si O O O O O Si Si Si O Si Si Si Si O O O O O O Si O O O O O O O O O O Si Si Si O O Si O O Si O O O Si O O O O O Hf O O Hf O O O O Hf O O O O O O O Hf O Hf O Hf O O Hf O O Hf Hf Hf Hf O Hf Hf O O Hf O O Hf O O O O O O Hf Hf O Hf O O O O O Hf Hf Hf O O Hf O Hf O O Hf O O O Lu Lu O O O O Lu Lu O Li O Li Li O O Li", "tags": "1011010000011000100100010110010101111111100011011001010111101110100100012111122221221221111122111222111211122112121221212111211212122222122112221111111111111111", "positions_angstrom": [[2.637, 6.567, 10.114], [8.428, 9.501, 7.254], [1.287, 2.625, 9.376], [9.452, 7.215, 11.672], [6.46, 1.243, 5.778], [8.388, 9.435, 12.018], [7.334, 5.438, 5.495], [0.918, 10.482, 6.292], [5.293, 10.36, 8.023], [8.407, 6.592, 5.953], [3.147, 2.494, 5.861], [8.974, 4.676, 12.241], [8.153, 8.091, 11.144], [2.041, 4.934, 5.831], [6.105, 4.55, 7.744], [6.341, 0.931, 7.37], [4.975, 10.325, 9.592], [0.314, 2.493, 8.105], [7.405, 8.448, 7.95], [1.446, 0.081, 9.877], [0.814, 1.424, 7.014], [8.409, 8.034, 5.123], [5.873, 8.886, 7.561], [4.845, 5.306, 9.87], [0.693, 5.272, 6.699], [4.76, 10.358, 11.194], [5.363, 1.278, 11.693], [3.574, 0.929, 5.906], [9.287, 2.164, 8.498], [5.299, 2.749, 9.527], [3.861, 0.274, 7.382], [3.264, -0.26, 11.79], [2.281, 0.068, 5.394], [0.509, 9.515, 9.06], [3.733, 5.734, 10.973], [10.123, 5.739, 11.908], [7.034, 4.319, 14.114], [1.155, 6.533, 9.513], [8.933, 1.114, 9.678], [7.877, 3.661, 12.89], [2.368, 0.651, 12.782], [7.872, 6.982, 7.445], [10.147, 10.115, 5.343], [5.003, 0.852, 5.108], [5.539, 9.138, 11.818], [0.556, 8.042, 9.658], [0.218, 3.897, 7.364], [6.252, 2.245, 10.743], [1.769, 1.92, 11.87], [9.927, 5.966, 5.928], [1.153, 6.205, 7.926], [7.031, 7.163, 11.919], [7.592, 0.254, 5.117], [4.355, 6.777, 12.038], [3.555, 4.084, 7.872], [7.421, 1.266, 10.122], [3.226, 4.47, 11.777], [6.839, 3.431, 11.618], [1.051, 1.523, 10.511], [6.264, 4.364, 6.113], [5.581, 7.674, 12.5], [9.529, 10.157, 9.307], [0.294, 5.491, 10.423], [4.898, 4.13, 8.785], [9.954, 1.496, 10.927], [6.743, 2.852, 5.663], [3.355, 4.049, 6.246], [0.699, 5.671, 13.139], [0.94, 9.397, 7.496], [4.732, 4.597, 5.557], [8.635, 9.6, 5.645], [7.668, 8.326, 9.588], [5.001, 8.91, 20.962], [7.395, 5.42, 16.97], [10.244, 5.62, 17.035], [7.148, 7.444, 18.661], [0.665, 5.992, 15.21], [7.77, 0.163, 22.721], [2.472, 8.908, 20.755], [1.23, 1.91, 22.344], [7.77, 7.166, 22.733], [4.62, 8.773, 17.191], [7.77, 3.659, 22.728], [5.327, 3.664, 22.77], [2.995, -0.308, 17.455], [5.326, 7.158, 22.772], [5.005, 1.912, 20.956], [4.529, 5.447, 16.738], [6.624, 0.108, 18.229], [2.276, 5.556, 17.987], [9.529, 3.694, 19.152], [9.366, 6.901, 15.076], [6.475, 1.91, 22.35], [10.248, 8.909, 20.964], [3.092, 3.887, 17.041], [4.146, 3.431, 19.039], [5.372, 1.829, 18.601], [5.328, 0.162, 22.772], [7.721, 5.419, 20.772], [6.474, 8.91, 22.353], [3.724, 1.731, 17.228], [1.285, 0.474, 18.264], [8.001, -0.114, 16.478], [1.225, 5.41, 22.346], [10.195, 1.886, 18.395], [10.713, 9.08, 18.772], [9.456, 0.164, 19.233], [3.887, 7.16, 21.241], [6.469, 5.411, 22.353], [1.339, 3.232, 18.099], [9.164, 1.528, 16.841], [9.134, 7.162, 21.255], [1.972, 8.484, 17.915], [7.72, 8.912, 20.768], [8.569, 7.034, 17.19], [5.004, 5.412, 20.953], [10.582, 3.664, 22.775], [9.564, 8.961, 17.242], [2.523, 7.163, 22.719], [6.379, 0.225, 15.369], [10.25, 5.414, 20.96], [0.451, 5.142, 18.796], [5.812, 8.798, 18.884], [3.254, 1.612, 13.702], [3.89, 3.661, 21.238], [5.792, 7.783, 14.068], [4.186, 0.154, 19.144], [2.477, 1.913, 20.755], [4.338, 7.256, 19.164], [2.523, 3.657, 22.712], [3.415, 7.067, 17.313], [3.892, 0.16, 21.239], [9.138, 3.662, 21.253], [10.583, 0.162, 22.773], [10.252, 1.914, 20.961], [1.228, 8.908, 22.345], [3.181, -0.274, 15.532], [9.14, 0.162, 21.25], [2.523, 0.158, 22.709], [6.144, 2.743, 17.003], [6.16, 4.405, 15.912], [2.474, 5.417, 20.76], [10.581, 7.158, 22.777], [7.725, 1.916, 20.766], [4.66, 1.334, 15.273], [8.005, 8.143, 14.132], [7.352, 8.358, 16.178], [1.765, 4.259, 15.444], [1.12, -0.141, 13.366], [4.28, 3.515, 15.152], [2.749, 3.692, 13.604], [9.504, 0.463, 13.063], [8.938, 9.951, 14.723], [1.938, 9.045, 14.722], [9.943, 7.096, 19.104], [5.596, 8.906, 15.553], [2.464, 1.999, 18.968], [8.571, 2.287, 13.311], [2.139, 7.219, 15.544], [6.361, 5.776, 19.214]]}, "run_times": ["melt and quench of 2 cells with the learned potential PET-MAD, 64 runs (160 atoms): 1,886 to 5,383 s each on 4 vCPUs (AMD EPYC, Intel Xeon).", "r²SCAN relaxation, 128 runs (160 atoms): 102 to 1,441 s each on 16 vCPUs (AMD EPYC, Intel Xeon).", "HSE06 single point, 4 runs (160 atoms): 375 to 519 s each on 16 vCPUs (AMD EPYC)."]}